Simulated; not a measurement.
{"material": "amorphous SiO₂/largely crystalline HfO₂ with an oxide layer of 75% Ga and 25% Ge", "family": "dipole layers between amorphous silica and largely crystalline hafnia", "design": {"dopant": "Ge", "codopant": "Ga", "share": 75}, "added_cations_1e14_per_cm2": {"Ga": 5.44, "Ge": 1.81}, "method": "Learned potentials made this structure. NEP89 quenched the two films, and PET-MAD relaxed them, and then, with every mass set to 25 u, melted the middle of the stack at 5000 K, held it at 3200 K for 4.5 ps, cooled it to 1400 K in 9 ps and then to 100 K, and relaxed it. r²SCAN at 500 eV (PAW, Γ point, dipole correction) then relaxed it for up to 12 steps, towards 0.12 eV/Å. Atoms tagged 0 stayed where the potentials put them, and those tagged 2 moved as one body. The undoped stacks' and crystalline oxides' values were calculated beforehand in the DFT code, with the same PAW files. A threshold shift is the vacuum step of a blank, which is the same stack with a layer of HfO₂, less this stack's.", "check_against_measurements": "This method missed its check: for six elements, differences between mean shifts were 0.32 V off, where 0.25 was allowed and predicting no change gives 0.44. That supports a large change's direction, and not its size. The other quantities are unchecked. No measured shift was compared for Ga. No measured shift was compared for Ge.", "limits": "There is no silicon channel, gate metal or fixed charge, and the layer was put at the interface by hand. The potentials have no explicit long-range electrostatics. PET-MAD's energies favour large dipoles more than r²SCAN's do, so it probably exaggerates differences between layers. The slab's free faces can set its gap. The melt's height is fixed by an assumed volume for each oxide, which the added thickness mostly repeats.", "note": "This is one small glass. Its step scatters from glass to glass by 0.6 to 1.2 V, depending on the layer, so only the mean of many is a prediction. A state's shares are as the DFT code divides it among the atoms, and another division would give other shares.", "zero_of_the_shifts": "The blank only adds HfO₂ to HfO₂, which should shift nothing, yet its vacuum step lies 0.26 ± 0.05 V from that of the stack with no layer, for an unknown cause. So the zero of these shifts is unsure by about that much, and those from the blank were mostly more negative than the measured ones.", "threshold_shift_of_all_cells_V": {"mean": 0.175, "standard_error": 0.072, "cells": 128, "mean_from_the_stack_with_no_layer": 0.44}, "r2SCAN": {"vacuum_step_hafnia_less_silica_eV": 0.178, "slab_gap_eV": 1.629, "highest_filled_state_shares": {"O": 0.95, "Si": 0.0, "Hf": 0.05, "Ga": 0.0, "Ge": 0.0}, "lowest_empty_state_shares": {"O": 0.5, "Si": 0.09, "Hf": 0.0, "Ga": 0.0, "Ge": 0.41}, "threshold_shift_V": -1.474, "largest_force_left_eV_per_angstrom": 0.109, "dopants": {"Ga": {"effective_coordination_number": 3.95, "oxygen_bond_angstrom": 1.856, "share_of_its_oxygens_on_Si": 0.5, "share_of_its_oxygens_on_Hf": 0.68}, "Ge": {"effective_coordination_number": 3.68, "oxygen_bond_angstrom": 1.757, "share_of_its_oxygens_on_Si": 0.88, "share_of_its_oxygens_on_Hf": 0.0}}, "Si_O_Si_bridges": 37, "oxygens_on_one_Si": 22, "O_O_bonds": 0}, "structure_from_the_learned_potentials": {"cell_angstrom": [10.5, 10.5, 29.0], "elements": "O O Si O O O O Si O O O Si O O O Si O Si Si O O O O O O O Si O Si Si O O O Si O O Si O Si O Si O O O O Si O O Si O Si O O O O Si O O Si O O Si Si O O Si Si O Si Si O O O O Hf O O O O O O O O O Hf Hf O Hf Hf O O Hf O Hf O O O Hf O Hf Hf O O O O O O Hf Hf O O O Hf Hf O O Hf O Hf O O Hf O O O Hf O O O O Hf Hf O Hf O O O Hf O O O O Hf Hf O O Ga Ga O Ga Ga Ga O O O O Ga O O O O Ge Ge O O", "tags": "100010011000011001001011001001101010111110011001111100111000010011110011221211122212221211122112112121212221221112121211222212211112221121112121111111111111111111111", "positions_angstrom": [[6.415, 8.971, 10.077], [10.329, 9.98, 5.638], [3.38, 1.358, 6.341], [6.757, 5.049, 8.535], [0.95, 9.816, 10.109], [6.169, 8.656, 5.837], [4.841, 9.188, 8.02], [3.421, 6.106, 10.914], [4.821, 8.874, 13.405], [3.032, 5.545, 5.412], [8.821, 7.913, 5.714], [7.364, 7.682, 6.381], [7.902, 3.769, 6.566], [8.342, 7.371, 10.573], [3.538, 1.583, 10.789], [0.332, 0.782, 6.456], [10.494, 8.426, 7.746], [4.347, 2.021, 9.273], [10.331, 9.633, 8.835], [9.469, 2.91, 8.562], [10.009, 3.344, 11.167], [4.723, 3.605, 9.162], [4.36, 6.025, 9.566], [5.478, 0.857, 9.382], [10.488, 4.592, 6.858], [1.016, 7.548, 5.447], [0.092, 3.266, 9.678], [3.54, 8.05, 6.075], [9.413, 3.357, 7.001], [4.961, 4.425, 12.456], [0.919, 1.286, 12.17], [0.295, 0.471, 8.059], [1.319, 2.203, 9.616], [10.304, 8.426, 6.116], [3.531, 4.695, 11.72], [1.853, 0.997, 6.02], [3.806, 8.652, 12.144], [4.954, 2.866, 12.798], [6.824, 0.779, 16.089], [7.655, 0.412, 14.726], [4.601, 1.373, 12.319], [9.912, 2.078, 6.134], [6.963, 6.157, 6.077], [6.034, 4.76, 11.218], [0.798, 4.673, 9.316], [3.625, 4.202, 6.179], [1.872, 6.428, 7.578], [1.9, 6.615, 10.867], [7.778, 8.394, 9.463], [3.994, 9.474, 10.698], [5.564, 4.909, 9.644], [2.238, 8.643, 12.591], [3.558, 1.579, 7.948], [3.666, 2.724, 5.489], [6.019, 0.672, 12.067], [5.142, 9.746, 9.523], [4.288, 7.12, 11.856], [4.324, 0.111, 5.874], [2.386, 6.914, 6.094], [5.187, 4.408, 6.546], [7.48, 7.823, 7.98], [8.592, 7.871, 12.144], [4.714, 9.126, 6.418], [2.556, 3.998, 7.402], [10.08, 7.356, 12.505], [10.28, 2.431, 12.471], [0.151, 8.193, 17.704], [3.63, 0.614, 13.308], [6.7, 4.818, 6.923], [1.29, 4.928, 7.814], [0.14, 3.216, 13.836], [8.824, 9.643, 9.339], [6.421, 5.72, 23.523], [1.171, 8.474, 21.763], [2.451, 3.002, 17.695], [1.163, 5.746, 21.571], [10.243, 2.981, 16.427], [1.155, 4.667, 17.894], [0.367, 7.561, 19.166], [4.675, 8.476, 21.751], [4.674, 0.5, 21.566], [6.422, 0.47, 23.519], [9.076, 7.868, 17.267], [2.919, 5.721, 23.517], [9.924, 9.594, 22.06], [8.169, 1.757, 23.156], [2.972, 4.532, 19.907], [8.17, 7.006, 23.153], [1.246, 0.402, 19.447], [5.254, 0.93, 15.838], [1.766, 5.947, 13.648], [4.671, 1.758, 23.15], [4.67, 3.224, 21.76], [4.609, 0.161, 19.354], [6.187, 4.329, 19.807], [9.921, 8.158, 23.588], [7.041, 6.778, 15.964], [9.853, 3.641, 18.276], [6.419, 8.161, 23.575], [4.702, 5.668, 19.433], [4.671, 7.01, 23.144], [6.014, 1.589, 18.852], [6.419, 2.911, 23.584], [3.191, 1.537, 18.96], [1.167, 3.221, 21.76], [9.918, 5.716, 23.523], [8.177, 8.47, 21.762], [7.97, 0.513, 19.417], [9.916, 4.34, 22.053], [9.918, 2.909, 23.58], [4.731, 4.192, 17.385], [10.138, 4.68, 19.964], [6.614, 8.337, 17.368], [2.918, 4.342, 22.053], [9.808, 10.242, 19.838], [2.924, 8.16, 23.574], [3.238, 7.939, 17.004], [9.924, 0.468, 23.532], [9.321, 1.952, 15.108], [2.863, 9.487, 15.653], [2.918, 2.91, 23.58], [2.924, 9.593, 22.049], [8.177, 0.495, 21.575], [4.672, 5.746, 21.567], [1.279, 7.554, 16.724], [1.169, 1.757, 23.152], [2.925, 0.469, 23.517], [2.487, 4.169, 15.689], [5.95, 6.942, 18.573], [6.482, 9.725, 19.907], [6.649, 3.365, 18.122], [6.421, 4.342, 22.054], [8.167, 3.217, 21.76], [1.168, 7.008, 23.152], [7.415, 10.326, 17.36], [8.193, 4.715, 17.604], [8.168, 5.745, 21.571], [1.314, 5.841, 19.496], [5.787, 8.86, 15.599], [3.116, 6.801, 18.691], [1.166, 0.499, 21.571], [0.783, 2.204, 18.786], [6.428, 9.593, 22.049], [5.906, 7.247, 14.344], [2.286, 1.61, 16.43], [8.391, 2.411, 18.978], [4.124, 4.906, 15.685], [7.626, 0.341, 12.858], [7.431, 7.271, 13.111], [0.912, 4.787, 14.829], [8.704, 6.12, 16.45], [4.368, 10.174, 14.819], [8.542, 9.474, 12.197], [0.744, 9.796, 17.697], [10.4, 0.38, 15.158], [4.661, 9.214, 17.901], [1.429, 0.098, 16.029], [4.21, 6.733, 15.765], [7.481, 2.269, 16.354], [2.84, 9.714, 19.96], [9.868, 5.584, 15.254], [1.282, 7.121, 12.498], [1.641, 0.858, 10.661], [8.859, 1.781, 12.937], [5.179, 5.182, 13.913]]}, "structure_after_r2SCAN": {"cell_angstrom": [10.5, 10.5, 29.0], "elements": "O O Si O O O O Si O O O Si O O O Si O Si Si O O O O O O O Si O Si Si O O O Si O O Si O Si O Si O O O O Si O O Si O Si O O O O Si O O Si O O Si Si O O Si Si O Si Si O O O O Hf O O O O O O O O O Hf Hf O Hf Hf O O Hf O Hf O O O Hf O Hf Hf O O O O O O Hf Hf O O O Hf Hf O O Hf O Hf O O Hf O O O Hf O O O O Hf Hf O Hf O O O Hf O O O O Hf Hf O O Ga Ga O Ga Ga Ga O O O O Ga O O O O Ge Ge O O", "tags": "100010011000011001001011001001101010111110011001111100111000010011110011221211122212221211122112112121212221221112121211222212211112221121112121111111111111111111111", "positions_angstrom": [[6.411, 8.993, 10.063], [10.329, 9.98, 5.638], [3.38, 1.358, 6.341], [6.757, 5.049, 8.535], [0.954, 9.818, 10.09], [6.169, 8.656, 5.837], [4.841, 9.188, 8.02], [3.381, 6.154, 10.828], [4.792, 8.951, 13.288], [3.032, 5.545, 5.412], [8.821, 7.913, 5.714], [7.364, 7.682, 6.381], [7.902, 3.769, 6.566], [8.338, 7.365, 10.528], [3.524, 1.61, 10.741], [0.332, 0.782, 6.456], [10.494, 8.426, 7.746], [4.354, 2.028, 9.261], [10.331, 9.633, 8.835], [9.469, 2.91, 8.562], [9.985, 3.387, 11.116], [4.723, 3.605, 9.162], [4.335, 6.039, 9.487], [5.498, 0.88, 9.334], [10.488, 4.592, 6.858], [1.016, 7.548, 5.447], [0.101, 3.278, 9.658], [3.54, 8.05, 6.075], [9.413, 3.357, 7.001], [4.912, 4.472, 12.393], [0.873, 1.305, 12.117], [0.295, 0.471, 8.059], [1.315, 2.208, 9.587], [10.304, 8.426, 6.116], [3.496, 4.745, 11.633], [1.853, 0.997, 6.02], [3.764, 8.704, 12.059], [4.892, 2.919, 12.742], [6.742, 0.868, 15.933], [7.578, 0.457, 14.594], [4.556, 1.427, 12.265], [9.912, 2.078, 6.134], [6.963, 6.157, 6.077], [6.01, 4.804, 11.185], [0.81, 4.684, 9.311], [3.625, 4.202, 6.179], [1.872, 6.428, 7.578], [1.865, 6.676, 10.773], [7.774, 8.411, 9.455], [3.958, 9.522, 10.617], [5.542, 4.93, 9.619], [2.202, 8.686, 12.501], [3.558, 1.579, 7.948], [3.666, 2.724, 5.489], [5.97, 0.745, 11.975], [5.15, 9.778, 9.504], [4.247, 7.174, 11.758], [4.324, 0.111, 5.874], [2.386, 6.914, 6.094], [5.187, 4.408, 6.546], [7.48, 7.823, 7.98], [8.55, 7.896, 12.099], [4.714, 9.126, 6.418], [2.556, 3.998, 7.402], [10.055, 7.445, 12.455], [10.237, 2.458, 12.401], [0.062, 8.291, 17.502], [3.554, 0.656, 13.202], [6.7, 4.818, 6.923], [1.29, 4.928, 7.814], [0.078, 3.272, 13.737], [8.813, 9.663, 9.3], [6.309, 5.81, 23.298], [1.059, 8.564, 21.538], [2.307, 3.081, 17.494], [1.05, 5.837, 21.347], [10.189, 3.064, 16.249], [1.026, 4.782, 17.672], [0.26, 7.666, 18.966], [4.563, 8.566, 21.526], [4.561, 0.591, 21.341], [6.309, 0.56, 23.294], [8.991, 7.968, 17.07], [2.806, 5.812, 23.292], [9.812, 9.684, 21.836], [8.057, 1.847, 22.931], [2.845, 4.599, 19.675], [8.058, 7.096, 22.928], [1.146, 0.502, 19.242], [5.179, 1.043, 15.657], [1.71, 5.967, 13.533], [4.559, 1.849, 22.925], [4.558, 3.315, 21.536], [4.498, 0.277, 19.155], [6.084, 4.417, 19.604], [9.809, 8.249, 23.363], [6.945, 6.877, 15.855], [9.74, 3.735, 18.094], [6.307, 8.252, 23.35], [4.572, 5.721, 19.229], [4.558, 7.101, 22.92], [5.92, 1.683, 18.646], [6.306, 3.002, 23.36], [3.084, 1.646, 18.759], [1.055, 3.312, 21.535], [9.806, 5.807, 23.298], [8.065, 8.561, 21.538], [7.88, 0.609, 19.231], [9.804, 4.431, 21.828], [9.805, 3.0, 23.356], [4.654, 4.289, 17.205], [10.023, 4.783, 19.748], [6.51, 8.45, 17.273], [2.805, 4.432, 21.828], [9.706, 10.325, 19.61], [2.812, 8.251, 23.349], [3.141, 8.022, 16.85], [9.812, 0.559, 23.307], [9.234, 2.021, 14.976], [2.768, 9.544, 15.47], [2.806, 3.001, 23.355], [2.812, 9.684, 21.824], [8.064, 0.586, 21.35], [4.56, 5.836, 21.343], [1.182, 7.633, 16.525], [1.057, 1.848, 22.927], [2.813, 0.56, 23.292], [2.409, 4.236, 15.539], [5.783, 7.029, 18.386], [6.381, 9.797, 19.664], [6.548, 3.456, 17.936], [6.309, 4.433, 21.83], [8.055, 3.308, 21.536], [1.056, 7.098, 22.927], [7.346, 10.43, 17.185], [8.092, 4.808, 17.403], [8.056, 5.836, 21.346], [1.2, 5.938, 19.284], [5.701, 8.95, 15.482], [2.995, 6.889, 18.516], [1.054, 0.589, 21.346], [0.672, 2.302, 18.587], [6.315, 9.684, 21.825], [5.835, 7.323, 14.259], [2.213, 1.668, 16.235], [8.29, 2.499, 18.778], [4.036, 4.991, 15.532], [7.577, 0.375, 12.754], [7.384, 7.286, 13.037], [0.813, 4.84, 14.738], [8.618, 6.226, 16.28], [4.301, 10.237, 14.722], [8.468, 9.498, 12.087], [0.66, 9.884, 17.491], [10.3, 0.447, 14.982], [4.546, 9.324, 17.71], [1.344, 0.172, 15.826], [4.112, 6.818, 15.604], [7.397, 2.363, 16.168], [2.734, 9.811, 19.731], [9.759, 5.66, 15.069], [1.245, 7.172, 12.415], [1.634, 0.867, 10.64], [8.799, 1.823, 12.806], [5.124, 5.241, 13.828]]}, "run_times": ["melt and quench of 2 cells with the learned potential PET-MAD, 64 runs (165 atoms): 2,608 to 5,691 s each on 4 vCPUs (AMD EPYC, Intel Xeon).", "r²SCAN relaxation, 128 runs (165 atoms): 103 to 816 s each on 16 vCPUs (AMD EPYC, Intel Xeon).", "HSE06 single point, 4 runs (165 atoms): 396 to 759 s each on 16 vCPUs (AMD EPYC)."]}